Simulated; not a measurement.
{"formula": "CsTmCdTe3", "space_group": "Cmcm", "property": "relaxed structure and ground state", "method": {"name": "vdW-DF-cx", "program": "VASP 6.6.1", "in_general": "The crystal is relaxed with density functional theory in VASP, a plane-wave PAW code, using vdW-DF-cx, a nonlocal van der Waals functional, with spin. DFT starts from a learned potential's guess (PET-MAD or PET-OMat) where that lies near the starting structure, and from the starting structure too where the guess goes far. A few collinear magnetic orders are tried wherever a moment survives, and the relaxation keeps the starting symmetry unless such an order lowers it. All this is at 0 K, for perfectly ordered crystals, without zero-point energy, spin–orbit coupling or a Hubbard U. VASP gives the energies, forces and stresses, and our own optimiser moves the atoms and the cell, with the stress corrected for the finite cutoff.", "caveats": ["Tm's empty 4f level may really lie below the conduction band, and narrow the gap.", "Holding 4f in the core can leave false steps in formation energy against La and Lu, which keep it in the valence. We haven't measured them in vdW-DF-cx. A frozen 4f shell overstates the lanthanides' contraction. In our r²SCAN tests against measured cells, insulators' volumes were typically 2% too large with Pr or Nd and 1 to 2% too small with Dy to Tm, against 0.5% too large with Y, La or Lu.", "Spin–orbit coupling, which is left out, may narrow this gap. In our tests on 257 tellurides, pooled over methods from PBE and r²SCAN to hybrids and G₀W₀, it took 0.2 eV off the gap in the median, and up to 0.6.", "Our PAW files hold the 4f electrons of Tm in the core, as those of a trivalent ion, so its 4f moments and levels are left out unless a method treats that shell by name."]}, "notes": ["Tm is calculated as trivalent, with its 4f electrons held in the core, so their moment and levels are left out."], "values": {"volume_Å3_per_atom": 35.56, "density_g_per_cm3": 6.2, "formation_energy_eV_per_atom": -1.069, "band_gap_eV": 1.42, "least_direct_gap_eV": 1.44, "magnetic_order_without_4f_moments": "none"}, "structure": {"cell": {"a": 4.42, "b": 16.663, "c": 11.59}, "sites": [["Cs", "4c", 0, 0.2491, 0.25], ["Tm", "4a", 0, 0, 0], ["Cd", "4c", 0, 0.5413, 0.25], ["Te", "4c", 0, 0.9342, 0.25], ["Te", "8f", 0, 0.3754, 0.5417]], "relaxed_in": "vdW-DF-cx", "starting_structure": "a measured one from the Crystallography Open Database", "before_relaxation": {"space_group": "Cmcm", "cell": {"a": 4.457, "b": 16.824, "c": 11.696}, "sites": [["Cs", "4c", 0, 0.2519, 0.25], ["Tm", "4a", 0, 0, 0], ["Cd", "4c", 0, 0.5409, 0.25], ["Te", "4c", 0, 0.9363, 0.25], ["Te", "8f", 0, 0.3774, 0.5439]]}}, "measured": ["Measured at an unlisted temperature: a = 4.457 Å, b = 16.824 Å and c = 11.696 Å (Liu et al., Inorganic Chemistry, 2008; COD 4304180). The relaxed volume is 2.7% smaller. In the measured cell, the relaxed fractional coordinates put every atom within 0.05 Å of its measured place."], "notes_on_the_results": {"notes": ["Relaxed CsTmCdTe₃: space group Cmcm, 12 atoms in the primitive cell, 35.56 Å³ per atom, 6.20 g/cm³", "Neighbours: Cs has 8 Te (2 at 3.79, 4 at 3.88 and 2 at 3.98 Å). Tm has 6 Te (4 at 3.07 and 2 at 3.10 Å) [TmTe₆ octahedron, angles 85 to 95°]. Cd has 4 Te (2 at 2.78 and 2 at 2.84 Å) [CdTe₄ tetrahedron, angles 102 to 120°]. Te1 has 2 Cd at 2.84 Å, 2 Tm at 3.10 Å and 2 Cs at 3.79 Å. Te2 has 1 Cd at 2.78 Å, 2 Tm at 3.07 Å and 3 Cs (2 at 3.88 and 1 at 3.98 Å). The shortest Tm–Cd distance is 3.71 Å.", "Formation energy: −1.069 eV per atom, from bcc Cs (space group Im-3m), hcp Tm (space group P6_3/mmc), hcp Cd (space group P6_3/mmc) and trigonal Te (space group P3_121).", "Holding 4f in the core can leave false steps in formation energy against La and Lu, which keep it in the valence. We haven't measured them in vdW-DF-cx. A frozen 4f shell overstates the lanthanides' contraction. In our r²SCAN tests against measured cells, insulators' volumes were typically 2% too large with Pr or Nd and 1 to 2% too small with Dy to Tm, against 0.5% too large with Y, La or Lu. Tm's empty 4f level may really lie below the conduction band, and narrow the gap.", "Magnetism: no moments survive from a start with parallel spins. Tm's 4f moment is left out, since its 4f electrons are held in the core.", "Band gap (vdW-DF-cx): 1.42 eV, indirect, from Γ to the zone-boundary point k = (0, 1, 0). The least direct gap is 1.44 eV, at Γ. Spin–orbit coupling, which is left out, may narrow this gap. In our tests on 257 tellurides, pooled over methods from PBE and r²SCAN to hybrids and G₀W₀, it took 0.2 eV off the gap in the median, and up to 0.6. Here k is in the reciprocal axes of the conventional cell."]}, "run_times": {"this_calculation": ["VASP, vdW-DF-cx single point (12 atoms, 12 k-points, spin-polarised, light settings): 2.4 min on 16 vCPUs (AMD EPYC).", "The learned potential PET-OMat, finite-difference Hessian to precondition DFT's relaxation, 2 runs (12 atoms): 9 s each on 4 vCPUs (AMD EPYC).", "VASP, vdW-DF-cx relaxation, 2 runs (12 atoms): 3.2 min (12 k-points, 4 steps) and 5.8 min (81 k-points, 3 steps) on 16 vCPUs.", "VASP, vdW-DF-cx single point with band energies (12 atoms, 24 k-points, bands at 57 k-points): 2.9 min on 16 vCPUs (Intel Xeon).", "Together these used 3.8 vCPU-hours."]}}